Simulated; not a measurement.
{"series": "added HF, on bare Ge(100), with buckled dimers (p(2×2))", "what_changes": "the coverage", "about": "These values are gathered from the members' own records, and the series may have further members that aren't given here. A pair of members is compared in the methods that have both. The methods disagree on it if two put it in opposite orders, each by more than any stated margin, and it's otherwise too close to tell if one is within that margin. Signs are counted likewise. A percentage is null where the mean size is within the margin. Agreement between methods doesn't show that they're right.", "quantities": [{"quantity": "the mean energy of HF(g) → HF(surface, split or whole), in eV", "methods_and_checks": ["r²SCAN+rVV10, on the lowest structures that a search on learned potentials and DFT's relaxations found. A mean or a change counts from the starting surface. RPBE, rev-vdW-DF2 and HSE06 are single points on the r²SCAN+rVV10 structures and lattice, and of those only rev-vdW-DF2 has dispersion. The cell keeps the untreated lattice, so a modified layer can be strained. Energies have no zero-point, thermal or spin–orbit terms, and none is a barrier. Against measurements, r²SCAN+rVV10 overbound atoms on metals by a mean 12% of their bonds (28% for halogens), where RPBE erred by 5%, and its shifts of levels were off by 38%. Both missed our marks. No binding energy was checked on a semiconductor."], "members": [{"member": "0.8 per nm², or 1/8 for each (1×1) cell of the unreconstructed face", "note": "The added atoms lie on the surface, and break none of its back bonds. Still whole: 0 of the 1 HF.", "r²SCAN+rVV10": -1.65, "RPBE": -1.06, "rev-vdW-DF2": -1.27, "HSE06": -1.44}, {"member": "1.6 per nm², or 1/4 for each (1×1) cell of the unreconstructed face", "note": "The added atoms lie on the surface, and break none of its back bonds. Still whole: 0 of the 2 HF.", "r²SCAN+rVV10": -1.67, "RPBE": -1.06, "rev-vdW-DF2": -1.27, "HSE06": -1.46}, {"member": "3.1 per nm², or 1/2 for each (1×1) cell of the unreconstructed face", "note": "The added atoms lie on the surface, and break none of its back bonds. Still whole: 0 of the 4 HF.", "r²SCAN+rVV10": -1.69, "RPBE": -1.05, "rev-vdW-DF2": -1.27, "HSE06": -1.47}, {"member": "4.7 per nm², or 3/4 for each (1×1) cell of the unreconstructed face", "note": "Back bonds broken in the cell: 2. Added atoms that lie beneath a neighbour: 0. Still whole: 0 of the 6 HF.", "r²SCAN+rVV10": -1.42, "RPBE": -0.71, "rev-vdW-DF2": -1.06, "HSE06": -1.12}, {"member": "6.3 per nm², or 1 for each (1×1) cell of the unreconstructed face", "note": "Back bonds broken in the cell: 1. Added atoms that lie beneath a neighbour, other than H on N, O or a halogen: 0. Still whole: 3 of the 8 HF.", "r²SCAN+rVV10": -1.17, "RPBE": -0.64, "rev-vdW-DF2": -0.9, "HSE06": -0.94}], "agreement": {"margin": 0.03, "all methods": {"on_each_member's_sign": {"agree": 5, "disagree": 0}, "on_each_pair's_order": {"agree": 7, "disagree": 0, "too_close_to_tell": 3}}, "RPBE against r²SCAN+rVV10": {"on_each_member's_sign": {"agree": 5, "disagree": 0}, "on_each_pair's_order": {"agree": 7, "disagree": 0, "too_close_to_tell": 3}, "mean_difference": 0.616, "mean_absolute_difference_as_percent_of_the_mean_size": 40.5, "mean_absolute_difference_in_changes_between_members_as_percent_of_their_mean_size": 31.8}, "rev-vdW-DF2 against r²SCAN+rVV10": {"on_each_member's_sign": {"agree": 5, "disagree": 0}, "on_each_pair's_order": {"agree": 7, "disagree": 0, "too_close_to_tell": 3}, "mean_difference": 0.366, "mean_absolute_difference_as_percent_of_the_mean_size": 24.1, "mean_absolute_difference_in_changes_between_members_as_percent_of_their_mean_size": 26.4}, "HSE06 against r²SCAN+rVV10": {"on_each_member's_sign": {"agree": 5, "disagree": 0}, "on_each_pair's_order": {"agree": 7, "disagree": 0, "too_close_to_tell": 3}, "mean_difference": 0.234, "mean_absolute_difference_as_percent_of_the_mean_size": 15.4, "mean_absolute_difference_in_changes_between_members_as_percent_of_their_mean_size": 15.5}}}, {"quantity": "the rise of the vacuum level over the slab's inside, in eV", "methods_and_checks": [{"for": ["0.8 per nm², or 1/8 for each (1×1) cell of the unreconstructed face", "1.6 per nm², or 1/4 for each (1×1) cell of the unreconstructed face", "3.1 per nm², or 1/2 for each (1×1) cell of the unreconstructed face"], "about": "r²SCAN+rVV10, on the lowest structures that a search on learned potentials and DFT's relaxations found. A mean or a change counts from the starting surface. RPBE, rev-vdW-DF2 and HSE06 are single points on the r²SCAN+rVV10 structures and lattice, and of those only rev-vdW-DF2 has dispersion. The cell keeps the untreated lattice, so a modified layer can be strained. Energies have no zero-point, thermal or spin–orbit terms, and none is a barrier. Against measurements, r²SCAN+rVV10 overbound atoms on metals by a mean 12% of their bonds (28% for halogens), where RPBE erred by 5%, and its shifts of levels were off by 38%. Both missed our marks. No binding energy was checked on a semiconductor."}, {"for": ["4.7 per nm², or 3/4 for each (1×1) cell of the unreconstructed face", "6.3 per nm², or 1 for each (1×1) cell of the unreconstructed face"], "about": "r²SCAN+rVV10, on the lowest structures that a search on learned potentials and DFT's relaxations found. A mean or a change counts from the starting surface. RPBE, rev-vdW-DF2 and HSE06 are single points on the r²SCAN+rVV10 structures and lattice, and of those only rev-vdW-DF2 has dispersion. The cell keeps the untreated lattice, so a modified layer can be strained. Energies have no zero-point, thermal or spin–orbit terms, and none is a barrier. Against measurements, r²SCAN+rVV10 overbound atoms on metals by a mean 12% of their bonds (28% for halogens), where RPBE erred by 5%, and its shifts of levels were off by 38%. Both missed our marks. No binding energy was checked on a semiconductor. A rebuilt layer's shift of levels depends on the structure that its search ended in, which all the methods share. In 76 such layers a second search moved it by a mean 22% (0.24 eV) in r²SCAN+rVV10, and by up to 2 eV, with a change of sign. It moved 78 plain overlayers' shifts by a mean 4%, and seven of those by 0.05 to 0.5 eV."}], "members": [{"member": "0.8 per nm², or 1/8 for each (1×1) cell of the unreconstructed face", "r²SCAN+rVV10": 0.28, "RPBE": 0.29, "rev-vdW-DF2": 0.3, "HSE06": 0.31}, {"member": "1.6 per nm², or 1/4 for each (1×1) cell of the unreconstructed face", "r²SCAN+rVV10": 0.53, "RPBE": 0.56, "rev-vdW-DF2": 0.58, "HSE06": 0.59}, {"member": "3.1 per nm², or 1/2 for each (1×1) cell of the unreconstructed face", "r²SCAN+rVV10": 0.98, "RPBE": 1.04, "rev-vdW-DF2": 1.07, "HSE06": 1.1}, {"member": "4.7 per nm², or 3/4 for each (1×1) cell of the unreconstructed face", "r²SCAN+rVV10": 0.47, "RPBE": 0.56, "rev-vdW-DF2": 0.6, "HSE06": 0.56}, {"member": "6.3 per nm², or 1 for each (1×1) cell of the unreconstructed face", "r²SCAN+rVV10": 0.82, "RPBE": 0.89, "rev-vdW-DF2": 0.93, "HSE06": 0.93}], "agreement": {"margin": 0.03, "all methods": {"on_each_member's_sign": {"agree": 5, "disagree": 0}, "on_each_pair's_order": {"agree": 9, "disagree": 0, "too_close_to_tell": 1}}, "RPBE against r²SCAN+rVV10": {"on_each_member's_sign": {"agree": 5, "disagree": 0}, "on_each_pair's_order": {"agree": 9, "disagree": 0, "too_close_to_tell": 1}, "mean_difference": 0.052, "mean_absolute_difference_as_percent_of_the_mean_size": 8.4, "mean_absolute_difference_in_changes_between_members_as_percent_of_their_mean_size": 11.4}, "rev-vdW-DF2 against r²SCAN+rVV10": {"on_each_member's_sign": {"agree": 5, "disagree": 0}, "on_each_pair's_order": {"agree": 9, "disagree": 0, "too_close_to_tell": 1}, "mean_difference": 0.08, "mean_absolute_difference_as_percent_of_the_mean_size": 13.0, "mean_absolute_difference_in_changes_between_members_as_percent_of_their_mean_size": 16.0}, "HSE06 against r²SCAN+rVV10": {"on_each_member's_sign": {"agree": 5, "disagree": 0}, "on_each_pair's_order": {"agree": 9, "disagree": 0, "too_close_to_tell": 1}, "mean_difference": 0.082, "mean_absolute_difference_as_percent_of_the_mean_size": 13.3, "mean_absolute_difference_in_changes_between_members_as_percent_of_their_mean_size": 13.1}}}, {"quantity": "the energy to take off GeF(g), in eV", "methods_and_checks": ["r²SCAN+rVV10. Each value is one local removal from the lowest structure that a search found, with ligands from within 5 Å. What stays behind was only relaxed, so a value is an upper bound, and can jump by several eV between members with the atom that was within reach and how well its hole heals. All the methods share those structures, so their agreement doesn't make such a jump a trend in etching. None has been checked against a measurement. RPBE, rev-vdW-DF2 and HSE06 are single points on the r²SCAN+rVV10 structures and lattice, and of those only rev-vdW-DF2 has dispersion. The cell keeps the untreated lattice, so a modified layer can be strained. Energies have no zero-point, thermal or spin–orbit terms, and none is a barrier."], "members": [{"member": "0.8 per nm², or 1/8 for each (1×1) cell of the unreconstructed face", "note": "Bonds cut: 3 Ge–Ge. It had 1 of its 1 ligand already. With the rest in its lowest known form it would be 4.47 eV in r²SCAN+rVV10, by a run with a doubt. Its own record lists a doubt.", "r²SCAN+rVV10": 4.61, "RPBE": 3.41, "rev-vdW-DF2": 3.83, "HSE06": 4.45}, {"member": "1.6 per nm², or 1/4 for each (1×1) cell of the unreconstructed face", "note": "Bonds cut: 3 Ge–Ge and 1 Ge–F. It had none of its 1 ligand, and took 1 from other atoms. Its own record lists a doubt.", "r²SCAN+rVV10": 4.57, "RPBE": 3.33, "rev-vdW-DF2": 3.78, "HSE06": 4.34}, {"member": "3.1 per nm², or 1/2 for each (1×1) cell of the unreconstructed face", "note": "Bonds cut: 3 Ge–Ge. It had 1 of its 1 ligand already.", "r²SCAN+rVV10": 4.97, "RPBE": 3.63, "rev-vdW-DF2": 4.19, "HSE06": 4.78}, {"member": "4.7 per nm², or 3/4 for each (1×1) cell of the unreconstructed face", "note": "Bonds cut: 2 Ge–Ge, 1 Ge–H and 2 Ge–F. It had 1 of its 1 ligand already.", "r²SCAN+rVV10": 3.83, "RPBE": 2.42, "rev-vdW-DF2": 3.32, "HSE06": 3.34}], "agreement": {"margin": 0.03, "all methods": {"on_each_member's_sign": {"agree": 4, "disagree": 0}, "on_each_pair's_order": {"agree": 6, "disagree": 0}}, "RPBE against r²SCAN+rVV10": {"on_each_member's_sign": {"agree": 4, "disagree": 0}, "on_each_pair's_order": {"agree": 6, "disagree": 0}, "mean_difference": -1.3, "mean_absolute_difference_as_percent_of_the_mean_size": 28.9, "mean_absolute_difference_in_changes_between_members_as_percent_of_their_mean_size": 21.1}, "rev-vdW-DF2 against r²SCAN+rVV10": {"on_each_member's_sign": {"agree": 4, "disagree": 0}, "on_each_pair's_order": {"agree": 6, "disagree": 0}, "mean_difference": -0.715, "mean_absolute_difference_as_percent_of_the_mean_size": 15.9, "mean_absolute_difference_in_changes_between_members_as_percent_of_their_mean_size": 24.3}, "HSE06 against r²SCAN+rVV10": {"on_each_member's_sign": {"agree": 4, "disagree": 0}, "on_each_pair's_order": {"agree": 6, "disagree": 0}, "mean_difference": -0.268, "mean_absolute_difference_as_percent_of_the_mean_size": 6.0, "mean_absolute_difference_in_changes_between_members_as_percent_of_their_mean_size": 29.8}}}, {"quantity": "the energy to take off GeF₂(g), in eV", "methods_and_checks": ["r²SCAN+rVV10. Each value is one local removal from the lowest structure that a search found, with ligands from within 5 Å. What stays behind was only relaxed, so a value is an upper bound, and can jump by several eV between members with the atom that was within reach and how well its hole heals. All the methods share those structures, so their agreement doesn't make such a jump a trend in etching. None has been checked against a measurement. RPBE, rev-vdW-DF2 and HSE06 are single points on the r²SCAN+rVV10 structures and lattice, and of those only rev-vdW-DF2 has dispersion. The cell keeps the untreated lattice, so a modified layer can be strained. Energies have no zero-point, thermal or spin–orbit terms, and none is a barrier."], "members": [{"member": "1.6 per nm², or 1/4 for each (1×1) cell of the unreconstructed face", "note": "Bonds cut: 3 Ge–Ge, 1 Ge–H and 2 Ge–F. It had none of its 2 ligands, and took 2 from other atoms. With the rest in its lowest known form it would be 3.33 eV in r²SCAN+rVV10.", "r²SCAN+rVV10": 3.44, "RPBE": 2.1, "rev-vdW-DF2": 2.54, "HSE06": 3.14}, {"member": "3.1 per nm², or 1/2 for each (1×1) cell of the unreconstructed face", "note": "Bonds cut: 2 Ge–F, 3 Ge–Ge and 1 Ge–H. It had none of its 2 ligands, and took 2 from other atoms.", "r²SCAN+rVV10": 3.48, "RPBE": 2.05, "rev-vdW-DF2": 2.51, "HSE06": 3.15}, {"member": "4.7 per nm², or 3/4 for each (1×1) cell of the unreconstructed face", "note": "Bonds cut: 2 Ge–Ge, 1 Ge–H and 2 Ge–F. It had 2 of its 2 ligands already.", "r²SCAN+rVV10": 2.43, "RPBE": 0.67, "rev-vdW-DF2": 1.64, "HSE06": 1.79}, {"member": "6.3 per nm², or 1 for each (1×1) cell of the unreconstructed face", "note": "Bonds cut: 2 Ge–Ge. It had 2 of its 2 ligands already.", "r²SCAN+rVV10": 2.5, "RPBE": 0.93, "rev-vdW-DF2": 1.67, "HSE06": 2.06}], "agreement": {"margin": 0.03, "all methods": {"on_each_member's_sign": {"agree": 4, "disagree": 0}, "on_each_pair's_order": {"agree": 4, "disagree": 1, "too_close_to_tell": 1}}, "RPBE against r²SCAN+rVV10": {"on_each_member's_sign": {"agree": 4, "disagree": 0}, "on_each_pair's_order": {"agree": 5, "disagree": 1}, "mean_difference": -1.52, "mean_absolute_difference_as_percent_of_the_mean_size": 51.5, "mean_absolute_difference_in_changes_between_members_as_percent_of_their_mean_size": 34.2}, "rev-vdW-DF2 against r²SCAN+rVV10": {"on_each_member's_sign": {"agree": 4, "disagree": 0}, "on_each_pair's_order": {"agree": 4, "disagree": 0, "too_close_to_tell": 2}, "mean_difference": -0.873, "mean_absolute_difference_as_percent_of_the_mean_size": 29.5, "mean_absolute_difference_in_changes_between_members_as_percent_of_their_mean_size": 14.9}, "HSE06 against r²SCAN+rVV10": {"on_each_member's_sign": {"agree": 4, "disagree": 0}, "on_each_pair's_order": {"agree": 5, "disagree": 0, "too_close_to_tell": 1}, "mean_difference": -0.427, "mean_absolute_difference_as_percent_of_the_mean_size": 14.4, "mean_absolute_difference_in_changes_between_members_as_percent_of_their_mean_size": 27.6}}}, {"quantity": "the energy to take off GeF₄(g), in eV", "methods_and_checks": ["r²SCAN+rVV10. Each value is one local removal from the lowest structure that a search found, with ligands from within 5 Å. What stays behind was only relaxed, so a value is an upper bound, and can jump by several eV between members with the atom that was within reach and how well its hole heals. All the methods share those structures, so their agreement doesn't make such a jump a trend in etching. None has been checked against a measurement. RPBE, rev-vdW-DF2 and HSE06 are single points on the r²SCAN+rVV10 structures and lattice, and of those only rev-vdW-DF2 has dispersion. The cell keeps the untreated lattice, so a modified layer can be strained. Energies have no zero-point, thermal or spin–orbit terms, and none is a barrier."], "members": [{"member": "4.7 per nm², or 3/4 for each (1×1) cell of the unreconstructed face", "note": "Bonds cut: 8 Ge–F, 3 Ge–Ge and 1 Ge–H. It had none of its 4 ligands, and took 4 from other atoms.", "r²SCAN+rVV10": 3.31, "RPBE": 1.56, "rev-vdW-DF2": 3.0, "HSE06": 2.52}, {"member": "6.3 per nm², or 1 for each (1×1) cell of the unreconstructed face", "note": "Bonds cut: 1 Ge–F, 2 Ge–Ge and 1 F–H. It had 2 of its 4 ligands, and took 2 from other atoms.", "r²SCAN+rVV10": 2.86, "RPBE": 1.82, "rev-vdW-DF2": 2.66, "HSE06": 2.45}], "agreement": {"margin": 0.03, "all methods": {"on_each_member's_sign": {"agree": 2, "disagree": 0}, "on_each_pair's_order": {"agree": 0, "disagree": 1}}, "RPBE against r²SCAN+rVV10": {"on_each_member's_sign": {"agree": 2, "disagree": 0}, "on_each_pair's_order": {"agree": 0, "disagree": 1}, "mean_difference": -1.4, "mean_absolute_difference_as_percent_of_the_mean_size": 45.2, "mean_absolute_difference_in_changes_between_members_as_percent_of_their_mean_size": 157.8}, "rev-vdW-DF2 against r²SCAN+rVV10": {"on_each_member's_sign": {"agree": 2, "disagree": 0}, "on_each_pair's_order": {"agree": 1, "disagree": 0}, "mean_difference": -0.255, "mean_absolute_difference_as_percent_of_the_mean_size": 8.3, "mean_absolute_difference_in_changes_between_members_as_percent_of_their_mean_size": 24.4}, "HSE06 against r²SCAN+rVV10": {"on_each_member's_sign": {"agree": 2, "disagree": 0}, "on_each_pair's_order": {"agree": 1, "disagree": 0}, "mean_difference": -0.6, "mean_absolute_difference_as_percent_of_the_mean_size": 19.4, "mean_absolute_difference_in_changes_between_members_as_percent_of_their_mean_size": 84.4}}}]}